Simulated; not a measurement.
{"material": "amorphous SiO₂/largely crystalline HfO₂ with an oxide layer of 75% Tl and 25% La", "family": "dipole layers between amorphous silica and largely crystalline hafnia", "design": {"dopant": "Tl", "codopant": "La", "share": 25}, "added_cations_1e14_per_cm2": {"La": 1.81, "Tl": 5.44}, "method": "Learned potentials made this structure. NEP89 quenched the two films, and PET-MAD relaxed them, and then, with every mass set to 25 u, melted the middle of the stack at 5000 K, held it at 3200 K for 4.5 ps, cooled it to 1400 K in 9 ps and then to 100 K, and relaxed it. r²SCAN at 500 eV (PAW, Γ point, dipole correction) then relaxed it for up to 12 steps, towards 0.12 eV/Å. Atoms tagged 0 stayed where the potentials put them, and those tagged 2 moved as one body. The undoped stacks' and crystalline oxides' values were calculated beforehand in the DFT code, with the same PAW files. A threshold shift is the vacuum step of a blank, which is the same stack with a layer of HfO₂, less this stack's.", "check_against_measurements": "This method missed its check: for six elements, differences between mean shifts were 0.32 V off, where 0.25 was allowed and predicting no change gives 0.44. That supports a large change's direction, and not its size. The other quantities are unchecked. No measured shift was compared for Tl.", "limits": "There is no silicon channel, gate metal or fixed charge, and the layer was put at the interface by hand. The potentials have no explicit long-range electrostatics. PET-MAD's energies favour large dipoles more than r²SCAN's do, so it probably exaggerates differences between layers. The slab's free faces can set its gap. The melt's height is fixed by an assumed volume for each oxide, which the added thickness mostly repeats.", "note": "This is one small glass. Its step scatters from glass to glass by 0.6 to 1.2 V, depending on the layer, so only the mean of many is a prediction. A state's shares are as the DFT code divides it among the atoms, and another division would give other shares.", "zero_of_the_shifts": "The blank only adds HfO₂ to HfO₂, which should shift nothing, yet its vacuum step lies 0.26 ± 0.05 V from that of the stack with no layer, for an unknown cause. So the zero of these shifts is unsure by about that much, and those from the blank were mostly more negative than the measured ones.", "threshold_shift_of_all_cells_V": {"mean": -1.09, "standard_error": 0.087, "cells": 125, "mean_from_the_stack_with_no_layer": -0.82}, "r2SCAN": {"vacuum_step_hafnia_less_silica_eV": -1.546, "slab_gap_eV": 3.752, "highest_filled_state_shares": {"O": 0.72, "Si": 0.03, "Hf": 0.01, "Tl": 0.24, "La": 0.0}, "lowest_empty_state_shares": {"O": 0.36, "Si": 0.01, "Hf": 0.03, "Tl": 0.58, "La": 0.02}, "threshold_shift_V": 0.401, "largest_force_left_eV_per_angstrom": 0.11, "dopants": {"La": {"effective_coordination_number": 5.78, "oxygen_bond_angstrom": 2.476, "share_of_its_oxygens_on_Si": 0.21, "share_of_its_oxygens_on_Hf": 1.0}, "Tl": {"effective_coordination_number": 3.45, "oxygen_bond_angstrom": 2.681, "share_of_its_oxygens_on_Si": 0.4, "share_of_its_oxygens_on_Hf": 0.6}}, "Si_O_Si_bridges": 45, "oxygens_on_one_Si": 7, "O_O_bonds": 0}, "structure_from_the_learned_potentials": {"cell_angstrom": [10.5, 10.5, 29.0], "elements": "O O O O O O O O O Si O O Si Si O Si Si Si O O O O O O O Si O O O O O Si O O O O O O O O O O Si Si Si O Si O O O Si O O O Si Si O O Si Si Si O Si O Si Si O O Si O Si Si O Hf O O Hf Hf Hf O O Hf Hf O O O O Hf O O O O Hf Hf Hf Hf Hf O O O O Hf Hf O O O Hf O Hf O O O Hf Hf O O Hf O O Hf O Hf O O O Hf Hf O O O O O O Hf O O O O O O O O O O O Tl Tl O La Tl La O O Tl Tl O Tl O", "tags": "01101110110101000101001000100111001000011100110111111101000100000100111121112212122111121122111111222112222212221121222222121221111122122212111111111111111111", "positions_angstrom": [[2.528, 2.356, 7.664], [2.799, 7.916, 10.752], [9.335, 0.723, 10.283], [9.384, 2.866, 5.391], [2.725, 2.294, 12.237], [0.856, 4.23, 11.876], [9.765, 7.638, 16.712], [5.701, 1.542, 8.049], [4.156, 1.921, 10.117], [1.536, 7.978, 9.743], [9.777, 0.232, 5.661], [0.336, 7.007, 10.176], [1.121, 2.605, 8.438], [9.239, 1.742, 11.528], [4.651, 5.591, 5.121], [5.046, 5.304, 8.276], [5.757, 1.38, 6.436], [9.845, 9.79, 9.689], [10.267, 6.33, 7.477], [7.96, 1.367, 12.501], [6.161, 8.542, 7.779], [0.676, 4.146, 8.281], [4.477, 8.241, 12.779], [8.3, 8.687, 6.109], [2.06, 7.514, 8.262], [2.782, 2.344, 6.045], [3.439, 10.311, 11.548], [6.246, 7.569, 5.336], [6.214, 5.723, 7.244], [9.151, 8.662, 10.648], [0.957, 9.524, 9.751], [9.741, 4.586, 12.11], [2.756, 3.814, 5.358], [6.211, 10.37, 5.962], [6.587, 3.672, 12.82], [10.495, 1.789, 7.597], [9.468, 9.701, 8.115], [2.093, 6.323, 5.952], [4.251, 1.66, 5.823], [5.308, 8.868, 10.289], [1.272, 2.293, 10.017], [7.436, 7.236, 9.886], [6.706, 8.83, 6.282], [8.045, 3.649, 5.978], [4.038, 8.789, 11.342], [5.238, 1.453, 12.516], [3.29, 5.213, 5.94], [9.139, 6.11, 11.878], [0.181, 1.678, 12.309], [4.95, 6.595, 9.23], [3.885, 1.344, 11.593], [5.454, 4.001, 9.116], [6.673, 2.211, 10.472], [9.424, 4.334, 13.682], [1.117, 7.121, 6.991], [6.608, 2.243, 12.095], [1.428, 1.684, 5.397], [7.371, 4.934, 5.149], [9.78, 4.975, 8.243], [1.289, 2.675, 11.598], [6.162, 5.963, 5.638], [6.855, 2.518, 6.001], [9.676, 9.382, 6.545], [8.59, 4.231, 7.418], [10.389, 1.69, 5.965], [6.059, 7.81, 9.259], [3.717, 4.89, 7.47], [0.492, 8.458, 6.299], [8.564, 7.903, 15.643], [9.068, 5.45, 9.568], [5.5, 2.423, 9.369], [9.11, 6.919, 10.37], [3.5, 9.069, 23.879], [1.628, 5.023, 19.441], [5.848, 5.338, 15.325], [1.508, 6.305, 15.093], [1.751, 2.668, 23.448], [1.752, 7.917, 23.446], [7.416, 3.298, 17.662], [7.003, 6.628, 23.815], [1.769, 7.868, 18.733], [3.5, 5.253, 22.348], [5.251, 7.916, 23.447], [5.711, 4.556, 17.896], [9.073, 8.104, 19.233], [6.704, 2.591, 19.701], [6.925, 5.171, 20.315], [0.005, 0.004, 22.348], [8.479, 5.159, 17.852], [8.925, 9.101, 14.642], [10.499, 3.819, 23.872], [5.25, 9.384, 22.059], [1.973, 1.31, 19.654], [5.393, 0.957, 19.298], [5.255, 4.078, 19.78], [7.416, 4.668, 14.334], [2.444, 7.155, 16.683], [1.523, 8.875, 16.297], [0.002, 6.629, 23.815], [3.503, 1.379, 23.821], [1.752, 4.132, 22.057], [5.674, 6.569, 16.908], [0.398, 9.115, 17.974], [8.754, 9.387, 22.055], [1.754, 1.406, 21.867], [8.755, 6.658, 21.86], [8.751, 2.666, 23.441], [0.002, 9.071, 23.872], [7.394, 9.01, 18.414], [6.998, 3.817, 23.868], [5.248, 1.404, 21.861], [7.002, 1.377, 23.812], [8.86, 1.138, 19.65], [8.513, 6.22, 19.551], [5.251, 6.655, 21.863], [10.35, 5.45, 20.18], [5.25, 2.667, 23.442], [8.751, 4.136, 22.053], [8.757, 1.408, 21.859], [0.001, 5.252, 22.346], [1.754, 6.654, 21.863], [7.002, 0.001, 22.346], [1.478, 0.335, 18.06], [3.501, 3.82, 23.874], [5.393, 9.551, 18.495], [7.0, 5.253, 22.346], [3.501, 0.002, 22.352], [1.344, 3.135, 19.313], [1.527, 5.403, 17.537], [4.23, 7.476, 15.723], [3.544, 5.198, 20.229], [0.1, 0.355, 20.222], [1.754, 9.381, 22.055], [8.753, 7.919, 23.443], [8.972, 10.324, 17.992], [3.501, 6.628, 23.818], [0.002, 1.378, 23.818], [5.249, 4.134, 22.052], [4.025, 6.668, 18.025], [7.002, 9.069, 23.872], [7.177, 10.48, 20.073], [9.094, 2.535, 18.351], [6.077, 1.633, 17.458], [3.987, 2.46, 19.29], [6.631, 7.186, 18.789], [4.163, 2.74, 16.377], [7.288, 8.927, 12.554], [7.132, 8.2, 16.457], [10.246, 5.185, 16.029], [4.256, 9.704, 14.782], [4.051, 8.028, 19.8], [8.363, 6.447, 14.909], [7.918, 3.401, 15.721], [3.751, 5.917, 13.471], [9.585, 0.9, 15.428], [9.062, 3.342, 11.225], [0.808, 8.375, 13.711], [3.57, 0.025, 20.202]]}, "structure_after_r2SCAN": {"cell_angstrom": [10.5, 10.5, 29.0], "elements": "O O O O O O O O O Si O O Si Si O Si Si Si O O O O O O O Si O O O O O Si O O O O O O O O O O Si Si Si O Si O O O Si O O O Si Si O O Si Si Si O Si O Si Si O O Si O Si Si O Hf O O Hf Hf Hf O O Hf Hf O O O O Hf O O O O Hf Hf Hf Hf Hf O O O O Hf Hf O O O Hf O Hf O O O Hf Hf O O Hf O O Hf O Hf O O O Hf Hf O O O O O O Hf O O O O O O O O O O O Tl Tl O La Tl La O O Tl Tl O Tl O", "tags": "01101110110101000101001000100111001000011100110111111101000100000100111121112212122111121122111111222112222212221121222222121221111122122212111111111111111111", "positions_angstrom": [[2.528, 2.356, 7.664], [2.793, 7.891, 10.752], [9.333, 0.704, 10.282], [9.384, 2.866, 5.391], [2.713, 2.26, 12.246], [0.84, 4.202, 11.893], [9.631, 7.534, 16.65], [5.701, 1.542, 8.049], [4.149, 1.907, 10.127], [1.534, 7.965, 9.744], [9.777, 0.232, 5.661], [0.343, 6.984, 10.173], [1.121, 2.605, 8.438], [9.233, 1.733, 11.52], [4.651, 5.591, 5.121], [5.046, 5.304, 8.276], [5.757, 1.38, 6.436], [9.849, 9.775, 9.688], [10.267, 6.33, 7.477], [7.953, 1.362, 12.492], [6.161, 8.542, 7.779], [0.676, 4.146, 8.281], [4.484, 8.175, 12.752], [8.3, 8.687, 6.109], [2.06, 7.514, 8.262], [2.782, 2.344, 6.045], [3.422, 10.278, 11.562], [6.246, 7.569, 5.336], [6.214, 5.723, 7.244], [9.162, 8.641, 10.64], [0.959, 9.512, 9.754], [9.723, 4.56, 12.107], [2.756, 3.814, 5.358], [6.211, 10.37, 5.962], [6.535, 3.657, 12.724], [10.495, 1.789, 7.597], [9.468, 9.701, 8.115], [2.093, 6.323, 5.952], [4.251, 1.66, 5.823], [5.291, 8.87, 10.275], [1.266, 2.28, 10.014], [7.432, 7.245, 9.895], [6.706, 8.83, 6.282], [8.045, 3.649, 5.978], [4.032, 8.765, 11.336], [5.238, 1.397, 12.5], [3.29, 5.213, 5.94], [9.156, 6.094, 11.877], [0.167, 1.655, 12.307], [4.95, 6.594, 9.227], [3.873, 1.31, 11.594], [5.436, 3.995, 9.122], [6.677, 2.159, 10.437], [9.362, 4.273, 13.666], [1.117, 7.121, 6.991], [6.59, 2.203, 12.054], [1.428, 1.684, 5.397], [7.371, 4.934, 5.149], [9.78, 4.975, 8.243], [1.28, 2.648, 11.597], [6.162, 5.963, 5.638], [6.855, 2.518, 6.001], [9.676, 9.382, 6.545], [8.59, 4.231, 7.418], [10.389, 1.69, 5.965], [6.058, 7.81, 9.259], [3.717, 4.89, 7.47], [0.492, 8.458, 6.299], [8.434, 7.814, 15.579], [9.056, 5.448, 9.56], [5.483, 2.415, 9.368], [9.117, 6.905, 10.374], [3.345, 8.945, 23.811], [1.48, 4.912, 19.39], [5.753, 5.204, 15.288], [1.41, 6.194, 15.036], [1.596, 2.544, 23.381], [1.597, 7.793, 23.379], [7.278, 3.19, 17.581], [6.848, 6.504, 23.748], [1.625, 7.739, 18.688], [3.345, 5.129, 22.28], [5.096, 7.792, 23.38], [5.569, 4.428, 17.847], [8.937, 7.972, 19.173], [6.555, 2.446, 19.626], [6.788, 5.027, 20.244], [-0.15, -0.121, 22.28], [8.333, 5.052, 17.784], [8.795, 9.041, 14.616], [10.344, 3.695, 23.804], [5.095, 9.259, 21.991], [1.824, 1.193, 19.585], [5.24, 0.829, 19.183], [5.108, 3.934, 19.721], [7.323, 4.588, 14.281], [2.324, 7.038, 16.621], [1.403, 8.761, 16.251], [-0.153, 6.505, 23.747], [3.348, 1.255, 23.753], [1.597, 4.008, 21.989], [5.555, 6.441, 16.867], [0.26, 8.984, 17.922], [8.599, 9.263, 21.987], [1.598, 1.282, 21.799], [8.6, 6.534, 21.793], [8.596, 2.542, 23.374], [-0.153, 8.946, 23.805], [7.259, 8.887, 18.358], [6.844, 3.693, 23.8], [5.093, 1.28, 21.793], [6.848, 1.253, 23.744], [8.698, 1.012, 19.579], [8.37, 6.091, 19.496], [5.096, 6.531, 21.796], [10.192, 5.304, 20.122], [5.095, 2.543, 23.374], [8.596, 4.012, 21.986], [8.602, 1.283, 21.791], [-0.154, 5.128, 22.279], [1.599, 6.53, 21.796], [6.847, -0.123, 22.278], [1.3, 0.232, 18.001], [3.346, 3.696, 23.807], [5.242, 9.424, 18.396], [6.845, 5.128, 22.279], [3.346, -0.122, 22.285], [1.227, 3.028, 19.256], [1.398, 5.292, 17.488], [4.12, 7.339, 15.669], [3.399, 5.06, 20.159], [-0.057, 0.247, 20.166], [1.599, 9.257, 21.987], [8.598, 7.795, 23.376], [8.827, 10.195, 17.933], [3.346, 6.504, 23.751], [-0.153, 1.254, 23.751], [5.094, 4.01, 21.985], [3.896, 6.526, 17.973], [6.847, 8.944, 23.804], [7.012, 10.343, 20.007], [8.939, 2.417, 18.297], [5.937, 1.528, 17.366], [3.84, 2.327, 19.203], [6.491, 7.073, 18.747], [4.01, 2.678, 16.306], [7.264, 8.981, 12.474], [7.003, 8.081, 16.399], [10.128, 5.094, 15.957], [4.301, 9.569, 14.803], [3.917, 7.905, 19.739], [8.24, 6.375, 14.826], [7.808, 3.281, 15.645], [3.675, 5.863, 13.369], [9.438, 0.806, 15.46], [9.057, 3.325, 11.202], [0.729, 8.314, 13.685], [3.414, -0.103, 20.13]]}, "run_times": ["melt and quench of 2 cells with the learned potential PET-MAD, 64 runs (158 atoms): 2,806 to 4,915 s each on 4 vCPUs (AMD EPYC, Intel Xeon).", "r²SCAN relaxation, 125 runs (158 atoms): 82 to 870 s each on 16 vCPUs (AMD EPYC, Intel Xeon).", "HSE06 single point, 4 runs (158 atoms): 416 to 994 s each on 16 vCPUs (AMD EPYC, Intel Xeon)."]}